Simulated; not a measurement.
{"property": "capture of carriers at a defect's level", "host": "α-Al₂O₃", "formula": "Al2O3", "space_group": "R-3c", "defect": "Hf on a site of Al next to Zn on a site of Al", "symbol": "Hf_Al–Zn_Al", "level": "(+1/0)", "series": ["Capture at the levels of Hf_Al–Zn_Al in α-Al₂O₃", "Capture at the (+1/0) level of Hf_Al in α-Al₂O₃, alone and with a neighbouring defect", "Capture at the (+1/0) level of Zn_Al in α-Al₂O₃, alone and with a neighbouring defect"], "method": "Every value is calculated by DFT, and not measured, in our plane-wave PAW DFT code. Each is under its method's name: the screened hybrid HSE06; DD-r²SCAN, which is r²SCAN with a share of 1/ε∞ = 0.322 of unscreened exact exchange; the middle-range hybrid HISS; or plain r²SCAN, whose gap is too narrow. The cell has 190 sites, on r²SCAN's lattice, with one mean-value k-point and smooth cutoffs centred on 510 eV (HSE06 and HISS) and 540 eV (DD-r²SCAN and r²SCAN). Each charge's start came from a search of many sites, shapes and spins in r²SCAN and HSE06, on an earlier build. HSE06 relaxed those starts. To find two states that a downhill path joins, one charge's structure is then given the other charge and relaxed. Each method relaxed both states at those spins, and followed each along the line through the minima, with closed shells kept unpolarised. Lower electronic states were searched for at both minima's structures, and not at the other points. The points take a looser SCF tolerance than the default, which moved a test's energy by under 0.2 meV. Where the carrier leaves its orbital on the defect, the difference of the two curves is extended as a straight line. Levels have Kumagai and Oba's correction (Phys. Rev. B 89, 195205), and count from that method's own band edges. The ions beyond the cell are added, as a second vibration that a point charge displaces, to the relaxation energies, Huang–Rhys factors, light, barriers and cross-sections. Cross-sections follow Alkauskas, Yan and Van de Walle (Phys. Rev. B 90, 075202), on each method's anharmonic curves. All take HSE06's electron–phonon coupling with the bands within 26 meV of the edge, uncorrected for the cell's charge, and a point charge's Sommerfeld factor at HSE06's harmonic mean mass. That analysis is by our own code. There is no spin–orbit coupling, dispersion term, vibrational entropy or narrowing of the gap by vibrations.", "lab_check": {"result": "This kind missed most of the marks that were set before it was compared with measurements. Only its levels passed. The figures are HSE06's, mostly for Si, Ge and GaN, and no gate oxide or silicon nitride was checked.", "levels": "Passed in HSE06 and DD-r²SCAN, and missed in the other two. 55 of 57 were found, and missed by 0.13 eV on average (10% of the gap), and by up to 0.67. DD-r²SCAN's missed by 0.13, HISS's by 0.18 and r²SCAN's by 0.28. Differences within a host missed by 0.14 eV, which is 90% of their mean size, though those over 0.2 eV had the right sign in 93% of pairs. The only three in oxides (Ga₂O₃ and ZnO) were all about 0.4 eV too shallow (34 to 71% of their depth). HSE06's gaps of GaN and AlN are 8% too narrow, and the other hybrids' 5 to 16% too wide. Oxides' gaps may be further off.", "relaxation_energies": "Missed. 20 were too large by 0.17 eV on average (53% of the measured mean), as an offset and not a factor, and the other hybrids' were larger still. In GaN about 0.07 eV of that comes from how the measured ones are defined. Changes within a host were good to 28%, and those over 0.1 eV had the right sign in 96% of pairs. Ten phonon energies were 37% too low, largely as they leave out the ions beyond the cell.", "light": "Missed. All 16 energies were too low, by 0.45 eV on average (17%; DD-r²SCAN's missed by 12% and HISS's by 11%) and by up to 1.3 in ZnO, though changes over 0.2 eV within a host all had the right sign. Ten widths in GaN were within 11% on average, but their order was unreliable.", "cross_sections": "Missed badly. 30 of 44 got a value. The 16 that release under three times their relaxation energy were off by a median factor of 10, and by up to 10⁵. The other 14 were off by a median factor of about 6,000, and by up to 10¹⁰ or more, nearly all too low, as were all 7 at attractive centres.", "barriers": "Missed. The cross-sections' own had a value for only 11, which missed by 0.02 eV on average, or as much as their size. Of the 16 classical barriers on the curves, 8 were under 0.1 eV, and the rest were 0.12 to 2.3 eV. So a high barrier or a small cross-section here doesn't show that the real capture is slow."}, "known_error": "A random sample, of 69 levels of 25 defects, was repeated in HSE06 in a cell about twice as large, at one k-point. In gaps over 2 eV the levels moved by 0.3% of the gap on average, the relaxation energies by 1.5% of their mean and the barriers by 5% of theirs. In narrower gaps those were 1.3%, 7% and 27%, the last mostly in a few cases. Cross-sections typically moved under twofold, but at worst by over 10⁵ (in Ge). By the later, fuller set of those repeats, about one in nine distances between the minima, and one in seven Huang–Rhys factors, moved by 10% or more. Searching 26 crossings in all coordinates changed their barriers by about 20% of their mean, and lowered 5 by over 0.1 eV. In a small cell, VASP's HSE06 repeated 172 sums of the two relaxation energies to 0.3% of their mean in the wider gaps, and to 0.5% in the narrower. In one more it ended in another electronic state, and was 55% higher. A barrier that rests on an extended curve is rough. Searching 61 defects again, with three times the random moves, found a lower state at 7 of their 183 stable charges (4%).", "definitions": "Q is the mass-weighted distance along the straight line from the higher charge's minimum (x = 0) to the lower's (x = 1). A charge's relaxation energy is its energy at the other's structure above its own minimum. Its phonon energy is from the cell's curvature along Q about that minimum, and its Huang–Rhys factor counts the phonons in its relaxation. A barrier on the curves is the least classical energy at which the two states meet, with the carrier at its band's edge. Tunnelling or a crossing off the line can make a real activation energy far lower, and a repulsive centre's field adds to it. Marcus's is (released − λ)²/4λ, for the mean relaxation energy λ, where the two are within twofold. A capture is inverted if it releases more than the final charge's relaxation energy. Light's energies are vertical ones, between the level and that band's edge. They're given where they lie in the gap and both charges keep the carrier on the defect, and don't show that it glows. A width is at half height, for a Gaussian. It takes one vibration along the line for all those in the cell, and so is narrower than they would give wherever soft and stiff ones both take part. A cross-section is for direct capture by many phonons alone, into one final structure, and is the coefficient over √(3kT/m), with the density-of-states mass. It leaves out capture through excited or hydrogen-like states, other vibrations, Auger capture and light, so a real one can be far larger. The carrier is taken to be in its band, though many oxides trap holes by themselves. A host's atom between the sites, with an empty site beside it, has sometimes just swung aside by about 1 Å, with its bonds whole. A small v is a vacancy.", "band_gap_eV": {"HSE06": 8.11, "DD-r²SCAN": 10.15, "HISS": 9.45, "r²SCAN": 7.15}, "level_above_valence_band_eV": {"HSE06": 0.4, "DD-r²SCAN": 1.23, "HISS": 0.7, "r²SCAN": 0.16}, "distance_between_the_minima_u½Å": {"HSE06": 2.02, "DD-r²SCAN": 2.17, "HISS": 2.18, "r²SCAN": 1.93}, "longest_move_of_an_atom_Å": {"HSE06": 0.16, "DD-r²SCAN": 0.18, "HISS": 0.19, "r²SCAN": 0.15}, "part_of_each_relaxation_energy_from_ions_beyond_the_cell_eV": 0.39, "states": [{"charge": 1, "net_spin_μB": 1, "structure_in_HSE06": "One Hf lies on a 6-fold site of Al, with 6 O at 1.99 to 2.10 Å. One Zn lies on a 6-fold site of Al, with 6 O at 1.91 to 2.20 Å. Those two atoms are 2.85 Å apart.", "relaxation_is_a_rough_one_from_an_extended_curve_in": "HSE06 and r²SCAN", "relaxation_energy_eV": {"HSE06": 0.76, "DD-r²SCAN": 1.06, "HISS": 1.0, "r²SCAN": 0.64}, "phonon_energy_meV": {"HSE06": 30, "DD-r²SCAN": 39, "HISS": 37, "r²SCAN": 24}, "Huang_Rhys_factor": {"HSE06": 16.0, "DD-r²SCAN": 21.0, "HISS": 20.0, "r²SCAN": 14.0}}, {"charge": 0, "net_spin_μB": 0, "structure_in_HSE06": "One Hf lies on a 6-fold site of Al, with 6 O at 2.02 to 2.05 Å. One Zn lies 0.32 Å from a 6-fold site of Al, with 6 O at 1.90 to 2.30 Å. Those two atoms are 2.92 Å apart.", "relaxation_energy_eV": {"HSE06": 0.91, "DD-r²SCAN": 1.47, "HISS": 1.42, "r²SCAN": 0.74}, "phonon_energy_meV": {"HSE06": 32, "DD-r²SCAN": 45, "HISS": 43, "r²SCAN": 28}, "Huang_Rhys_factor": {"HSE06": 20.0, "DD-r²SCAN": 28.0, "HISS": 27.0, "r²SCAN": 16.0}}], "electron_capture": {"reaction": "Hf_Al–Zn_Al(+1) + e⁻ → Hf_Al–Zn_Al(0)", "centre": "attractive", "energy_released_eV": {"HSE06": 7.72, "DD-r²SCAN": 8.92, "HISS": 8.75, "r²SCAN": 6.99}, "barrier_on_the_curves_eV": {"HSE06": "over 2.5", "DD-r²SCAN": "over 2.5", "HISS": "over 2.5", "r²SCAN": "over 2.5"}, "Marcus's_barrier_eV": {"HSE06": "over 2.5", "DD-r²SCAN": "over 2.5", "HISS": "over 2.5", "r²SCAN": "over 2.5"}, "emitted_light_eV": {"HSE06": 6.81, "DD-r²SCAN": 7.45, "HISS": 7.33, "r²SCAN": 6.25}, "its_width_at_0_K_eV": {"HSE06": 0.58, "DD-r²SCAN": 0.72, "HISS": 0.71, "r²SCAN": 0.55}, "absorbed_light_that_frees_the_carrier_eV": {"DD-r²SCAN": 9.99}, "doubts_on_the_cross_section": "In HSE06 the capture releases over three times its relaxation energy, where one vibration gives far too little, and other routes usually take over. An attractive centre often captures much faster through its hydrogen-like states.", "direct_multiphonon_cross_section_at_300_K_cm²": {"HSE06": "under 1e-24", "DD-r²SCAN": "under 1e-24", "HISS": "under 1e-24", "r²SCAN": "under 1e-24"}, "in_HSE06": {"coupling_eV_per_u½Å": 0.019, "coupling_taken_at": "Hf_Al–Zn_Al(+1)", "Sommerfeld_factor_at_300_K": 10.0}}, "hole_capture": {"reaction": "Hf_Al–Zn_Al(0) + h⁺ → Hf_Al–Zn_Al(+1)", "centre": "neutral", "energy_released_eV": {"HSE06": 0.4, "DD-r²SCAN": 1.23, "HISS": 0.7, "r²SCAN": 0.16}, "barrier_rests_on_an_extended_curve_in": "HSE06, DD-r²SCAN and r²SCAN", "barrier_on_the_curves_eV": {"HSE06": 0.05, "DD-r²SCAN": 0.01, "HISS": 0.04, "r²SCAN": 0.09}, "Marcus's_barrier_eV": {"HSE06": 0.06, "DD-r²SCAN": 0.0, "HISS": 0.05, "r²SCAN": 0.1}, "emitted_light_eV": {"DD-r²SCAN": 0.16}, "absorbed_light_that_frees_the_carrier_eV": {"HSE06": 1.31, "DD-r²SCAN": 2.69, "HISS": 2.11, "r²SCAN": 0.9}, "doubts_on_the_cross_section": "The coupling along the line is very weak, as it is where symmetry forbids it, so other vibrations, or a band just past the edge, may carry the capture.", "direct_multiphonon_cross_section_at_300_K_cm²": {"HSE06": 3.6e-18, "DD-r²SCAN": 1.3e-17, "HISS": 7e-18, "r²SCAN": 7.8e-19}, "its_range_among_the_hybrids_in_decades": 0.6, "in_HSE06": {"coupling_eV_per_u½Å": 0.001, "coupling_taken_at": "Hf_Al–Zn_Al(+1)", "Sommerfeld_factor_at_300_K": 1.0, "coefficient_at_300_K_cm³_per_s": 2.8e-11, "cross_section_cm²": {"150 K": 4.9e-18, "450 K": 3e-18}, "its_activation_energy_near_300_K_eV": -0.01}}, "agreement_between_methods": {"the_level_lies": {"in the gap's lower half": "HSE06, DD-r²SCAN, HISS and r²SCAN"}, "the_lower_barrier_on_the_curves_is": {"the hole's": "HSE06, DD-r²SCAN, HISS and r²SCAN"}, "the_electron's_capture_is": {"inverted": "HSE06, DD-r²SCAN, HISS and r²SCAN"}, "the_hole's_capture_is": {"not inverted": "HSE06, HISS and r²SCAN", "inverted": "DD-r²SCAN"}, "range_of_λ_among_the_hybrids_as_percent_of_its_mean": 39}, "atoms_in_HSE06": {"orbital_that_takes_the_carrier": "By Löwdin's projections at x = 0.5 and one k-point, which can make like atoms differ, it has 28% on O3 (mostly p), 12% on O9 (mostly p), 9% on Zn1 (mostly d), 8% on O1 (mostly p), 7% on O10 (mostly p) and 6% on O8 (mostly p), and 7% on the half of the atoms that is furthest from the defect.", "bonds_and_near_distances_that_change_most_Å_from_+1_to_0": ["O9–Zn1 2.118 → 2.304", "O8–Zn1 2.167 → 2.304", "O7–Zn1 2.198 → 2.304", "Al1–O3 1.988 → 1.921", "Al3–O3 1.955 → 1.888", "O3–Al2 1.879 → 1.820"], "columns": "atom | place at x = 0, in Å from the defect's middle | move to x = 1, in Å | moments at x = 0 and 1, in μB | Bader charges likewise", "nearest_atoms": ["Hf1 | -0.02 0.01 1.43 | 0.01 -0.01 -0.09 | 0.00 0.00 | 2.75 2.75", "Zn1 | 0.02 -0.01 -1.43 | -0.02 0.02 -0.16 | 0.13 0.00 | 1.45 1.36", "O1 | -0.80 -1.59 -2.15 | 0.00 -0.04 0.00 | 0.08 0.00 | -1.56 -1.63", "O2 | 1.78 0.15 -2.16 | 0.03 -0.01 0.01 | 0.04 0.00 | -1.59 -1.63", "O3 | -0.99 1.48 -2.14 | -0.04 0.03 -0.01 | 0.35 0.00 | -1.33 -1.63", "O4 | -0.82 1.62 2.27 | 0.02 -0.01 0.00 | 0.00 0.00 | -1.60 -1.62", "O5 | -1.00 -1.50 2.26 | 0.00 0.01 0.01 | 0.00 0.00 | -1.60 -1.62", "O6 | 1.79 -0.10 2.26 | -0.01 -0.01 0.02 | 0.00 0.00 | -1.61 -1.62", "O7 | -1.59 -0.02 0.07 | -0.02 -0.01 -0.01 | 0.01 0.00 | -1.57 -1.58", "O8 | 0.76 1.39 0.05 | 0.01 0.03 0.01 | 0.05 0.00 | -1.54 -1.58", "O9 | 0.80 -1.34 0.03 | 0.03 -0.03 0.03 | 0.10 0.00 | -1.50 -1.58", "Al1 | -2.43 1.37 -0.78 | 0.03 0.01 -0.04 | 0.00 0.00 | 2.59 2.59", "Al2 | 0.03 2.80 -3.00 | -0.04 -0.02 0.04 | 0.01 0.00 | 2.59 2.59", "Al3 | -2.41 1.38 -3.48 | 0.01 0.03 0.04 | 0.00 0.00 | 2.59 2.59", "O10 | -3.10 2.64 -2.11 | -0.06 0.03 0.01 | 0.07 0.00 | -1.66 -1.72"]}, "curves_in_HSE06": {"columns": "x | Q in u½Å | the cell's energy in eV above its own minimum, of Hf_Al–Zn_Al(+1) | of Hf_Al–Zn_Al(0). Brackets mark a point that the curve leaves out, as one charge's electrons are changing their state there or before it, and a dash one that wasn't obtained.", "points": ["-2.14 | -4.31 | 2.630 | 5.599", "-1.63 | -3.28 | 1.425 | 3.791", "-1.11 | -2.24 | 0.625 | 2.386", "-0.59 | -1.18 | 0.162 | 1.316", "0.00 | 0.00 | 0.000 | 0.513", "0.25 | 0.50 | 0.026 | 0.287", "0.50 | 1.01 | 0.099 | 0.127", "0.75 | 1.51 | 0.211 | 0.032", "1.00 | 2.02 | (0.341) | 0.000", "1.53 | 3.08 | (0.637) | 0.139", "2.09 | 4.22 | – | 0.601", "2.67 | 5.38 | – | 1.403", "3.27 | 6.59 | – | 2.605"]}, "repeats": {"HSE06_in_80_sites_at_one_k_point": {"level_above_valence_band_eV": 0.44, "distance_u½Å": 1.8, "relaxation_energies_eV": [0.81, 0.94], "barriers_eV": {"electron": "over 2.5", "hole": 0.05}, "sum_of_that_cell's_own_two_relaxation_energies_at_those_structures_eV": {"HSE06 in our DFT code": 0.696, "HSE06 in VASP 6.6.1, at 600 eV": 0.694, "the RPA on HSE06's orbitals, in our DFT code, for which one k-point is rough, above all in a narrow gap": 0.783}}, "HSE06_in_380_sites_at_one_k_point": {"note": "A relaxation energy is a rough one, from an extended curve.", "level_above_valence_band_eV": 0.41, "distance_u½Å": 2.06, "relaxation_energies_eV": [0.73, 0.9], "barriers_eV": {"electron": "over 2.5", "hole": 0.04}, "cross_sections_at_300_K_cm²": {"electron": "under 1e-24", "hole": 2.8e-18}}}, "host_crystal": {"primitive_cell_Å": ["-4.7596 0.0000 0.0000", "2.3798 -4.1219 0.0000", "-2.3798 1.3740 4.3321"], "supercell_matrix": [[-2, -3, -1], [0, 2, -1], [3, 0, -1]], "nearest_image_Å": 12.7, "means_over_directions_in_r²SCAN": {"optical_permittivity": 3.1, "static_permittivity": 10.1, "mean_longitudinal_optical_phonon_meV": 108}, "masses_of_one_band_and_valley_in_HSE06": {"electron": {"density_of_states": 0.38, "harmonic_mean": 0.38}, "hole": {"density_of_states": 2.1, "harmonic_mean": 0.9}}}, "run_times": ["HSE06 relaxation and search for lower electronic states in our DFT code, 3 runs (190 atoms): 25 to 43 s each on one H100.", "HSE06 in our DFT code: both charges' relaxations, the points of both curves, and the searches for lower electronic states, 3 runs (80 to 380 atoms): 79 to 517 s each on one H100.", "HSE06 relaxation of the perfect supercell, and band edges in the primitive cell, in our DFT code, 3 runs (80 to 380 atoms): 9 to 22 s each on one H200.", "HSE06 electron–phonon couplings with the band edges in our DFT code, 2 runs (190 to 380 atoms): 119 to 291 s each on one H100.", "DD-r²SCAN in our DFT code: both charges' relaxations, the points of both curves, and the searches for lower electronic states (190 atoms): 247 s on one H100.", "DD-r²SCAN relaxation of the perfect supercell, and band edges in the primitive cell, in our DFT code (190 atoms): 14 s on one H200.", "HISS in our DFT code: both charges' relaxations, the points of both curves, and the searches for lower electronic states (190 atoms): 256 s on one H100.", "HISS relaxation of the perfect supercell, and band edges in the primitive cell, in our DFT code (190 atoms): 28 s on one H200.", "r²SCAN in our DFT code: both charges' relaxations, the points of both curves, and the searches for lower electronic states (190 atoms): 600 s on 32 vCPUs (Intel Xeon 6975P-C).", "r²SCAN relaxation of the perfect supercell, and band edges in the primitive cell, in our DFT code (190 atoms): 12 s on 32 vCPUs (AMD EPYC).", "two points in the RPA on HSE06's orbitals in our DFT code, in the small cell, 2 runs (80 atoms): 86 to 136 s each on one H100."]}